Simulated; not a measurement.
{"formula": "Mg2SiO4", "space_group": "Imma", "property": "Bader charges", "method": {"name": "r²SCAN, with Bader's analysis of the density", "program": "our DFT code", "known_error": "In our tests on over 100 crystals, our DFT code's and VASP's mean charges of an element differed by 0.01 e in the median, and by about 0.3 e at most, in perchlorates, where our DFT code's match a calculation with all the electrons."}, "notes": ["A Bader charge is not an oxidation state: in a salt it's usually smaller, and in an alloy it also counts how the atoms share the space.", "Our own script averages the atoms' charges, and gives any maximum of the density on a bond between two like atoms of a non-metal or metalloid to those atoms.", "The remaining notes are on the crystal's structure and ground state.", "The measured crystal that matches it was made under high pressure, and may be only metastable at normal pressure.", "A real form can lie above another if it is made at high pressure or temperature. DFT can also misrank two forms, as r²SCAN puts rutile above anatase, and hcp Co above bcc.", "The gap in r²SCAN is typically 20 to 30% too narrow, by our tests."], "structure": {"cell": {"a": 5.701, "b": 11.438, "c": 8.249}, "sites": [["Mg", "4a", 0, 0, 0], ["Mg", "4e", 0, 0.25, 0.029], ["Mg", "8g", 0.25, 0.6276, 0.25], ["Si", "8h", 0, 0.1198, 0.3831], ["O", "4e", 0, 0.25, 0.2829], ["O", "4e", 0, 0.25, 0.7826], ["O", "8h", 0, 0.0098, 0.2553], ["O", "16j", 0.239, 0.1227, 0.4926]], "relaxed_in": "r²SCAN", "starting_structure": "a measured one from the Crystallography Open Database"}, "values": {"mean_charges_e": {"Mg": 1.76, "Si": 3.31, "O": -1.7}, "mean_basin_volumes_Å3": {"Mg": 4.5, "Si": 2.9, "O": 13.9}}, "ground_state": {"method": "r²SCAN", "program": "our DFT code", "energy_above_hull_meV_per_atom": 38, "magnetic_order": "none"}, "notes_on_the_results": {"notes": ["The remaining notes are on the crystal's structure and ground state.", "The crystal lies 38 meV per atom above another structure of this formula, a measured one (COD 9014297) in space group Pnma."]}, "run_times": {"this_property": ["Our DFT code, r²SCAN single point with Bader charges (28 atoms, 160 k-points): 15 s on 16 vCPUs (Intel Xeon)."]}}